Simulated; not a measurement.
{"formula": "Y2FeRh4B4", "space_group": "Fmmm", "property": "Mössbauer parameters", "of": {"nucleus": "57Fe"}, "method": {"name": "r²SCAN", "program": "dft", "known_error": "In our tests its isomer shifts missed 37 measured ones by 0.07 mm/s on average, and its splittings were typically a quarter off, but far more in FeSi, FeP and FeSe and where d orbitals are nearly degenerate."}, "notes": ["The parameters are for atoms at rest. Velocities are for the γ ray of 14.41 keV. The splitting has the sign of eQVzz, for the excited level's tabulated quadrupole moment Q of +160 mb (Stone, IAEA, INDC(NDS)-0833, 2021).", "The isomer shift is against α-iron, at room temperature, from the density at the nucleus by a straight line that is fitted to the measured shifts of 37 sites.", "The remaining notes are on the crystal's structure and ground state.", "r²SCAN puts the magnetic metals Cr, Fe and Co too low in energy beside many of their compounds, so one that has been made can seem unstable, most of all where that element is among its competing phases."], "structure": {"cell": {"a": 5.388, "b": 9.376, "c": 11.258}, "sites": [["Y", "8i", 0, 0, 0.3607], ["Fe", "4a", 0, 0, 0], ["Rh", "8e", 0.25, 0.25, 0], ["Rh", "8f", 0.25, 0.25, 0.25], ["B", "16m", 0, 0.1476, 0.1295]], "relaxed_in": "r²SCAN", "starting_structure": "a calculated one from the Open Quantum Materials Database"}, "values": {"sites": {"Fe": {"isomer_shift_mm_per_s": -0.04, "quadrupole_splitting_mm_per_s": -0.5, "Vzz_1e21_V_per_m2": -2.75, "asymmetry": 0.77, "Vzz_axis": "along c"}}}, "ground_state": {"method": "r²SCAN", "program": "dft", "energy_above_hull_meV_per_atom": 37, "magnetic_order": "none"}, "notes_on_the_results": {"notes": ["By Löwdin's projections, Fe's d orbitals hold 6.93 electrons, and dxy + dx²−y² − (dxz + dyz)/2 − dz² is 0.00, with z along the axis of Vzz. These counts move charge from anions to cations, so they compare only between sites with like neighbours, and to about 0.03 electron. A positive imbalance makes Vzz more positive, but uneven p orbitals, which aren't counted, often outweigh it."]}, "run_times": {"this_property": ["r²SCAN single point with electric field gradients, 2 runs (11 atoms): 9 s (9×9×9 k-mesh) and 10 s (1,372 k-points) on 16 vCPUs (AMD EPYC).", "r²SCAN single point (11 atoms, 9×9×9 k-mesh): 9 s on 16 vCPUs (AMD EPYC).", "Together these used 7.5 vCPU-minutes."]}}